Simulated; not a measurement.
{"formula": "LaCuAgSi2", "space_group": "I-4m2", "property": "relaxed structure and formation energy", "method": {"name": "r²SCAN", "program": "dft", "known_error": "On alloys and other crystals with few anions or none in our tests, it missed measured formation enthalpies by 0.05 eV per atom and volumes by 1.5% on average. Its competing phases and elements may have used any of our builds. Put on one zero, their energies agreed within 0.13 meV per atom in nine of ten, but about one magnetic run in fifty ended in another state."}, "notes": ["A learned potential took the relaxation's first steps, and DFT finished it. No distortion of lower symmetry was looked for, except any that an order of spins or orbitals brings, so the crystal may be unstable against one.", "The hull is built from a list of measured and predicted phases of these elements, in the same method. Most of those were relaxed by a learned potential and then loosely by DFT, which in a few left the potential's cell as it was.", "In our tests the cohesive energies of 22 transition metals missed by 0.4 eV per atom on average, and a compound carries its elements' errors in proportion.", "The states at the Fermi level are averaged over about 0.1 eV.", "The formation energy is relative to double hcp La, fcc Cu, fcc Ag and diamond Si.", "Our list of phases has no other structure of this formula, so none was compared."], "structure": {"cell": {"a": 4.238, "c": 10.276}, "sites": [["La", "2a", 0, 0, 0], ["Cu", "2c", 0, 0.5, 0.25], ["Ag", "2d", 0, 0.5, 0.75], ["Si", "4e", 0, 0, 0.384]], "relaxed_in": "r²SCAN", "before_relaxation": {"source": "a calculated one from the Open Quantum Materials Database", "space_group": "I-4m2", "cell": {"a": 4.233, "c": 10.347}, "sites": [["La", "2a", 0, 0, 0], ["Cu", "2c", 0, 0.5, 0.25], ["Ag", "2d", 0, 0.5, 0.75], ["Si", "4e", 0, 0, 0.3852]]}}, "values": {"formation_energy_eV_per_atom": -0.518, "energy_above_hull_meV_per_atom": 35, "cohesive_energy_eV_per_atom": 4.52, "band_gap_eV": 0.0, "states_at_fermi_level_per_eV_per_atom": 0.27, "unenhanced_sommerfeld_coefficient_mJ_per_K2_per_mol_of_atoms": 0.63, "density_g_per_cm3": 6.6, "volume_Å3_per_atom": 18.45, "magnetic_order": "none", "dimensions_of_bonding": 3, "is_polar": false, "nearest_neighbours_Å": {"Si–Si": 2.38, "Ag–Si": 2.53, "Cu–Si": 2.53, "La–Si": 3.22}, "neighbours": {"La": "8 Si at 3.22 Å, 4 Cu at 3.33 Å and 4 Ag at 3.33 Å", "Cu": "4 Si at 2.53 Å, 4 Ag at 3.00 Å and 4 La at 3.33 Å", "Ag": "4 Si at 2.53 Å, 4 Cu at 3.00 Å and 4 La at 3.33 Å", "Si": "1 Si at 2.38 Å, 2 Cu at 2.53 Å, 2 Ag at 2.53 Å and 4 La at 3.22 Å"}, "lowest_mixture_of_other_formulas": [{"formula": "LaAg2Si2", "space_group": "I4/mmm", "share_of_atoms": 0.5, "formation_energy_eV_per_atom": -0.491, "structure_is_from": "the Materials Project"}, {"formula": "LaCu2Si2", "space_group": "I4/mmm", "share_of_atoms": 0.5, "formation_energy_eV_per_atom": -0.615, "structure_is_from": "the Materials Project"}], "energy_above_that_mixture_meV_per_atom": 35}, "notes_on_the_results": {"notes": ["No lower state came from starting with parallel spins."]}, "run_times": {"relaxation_and_ground_state": ["The learned potential PET-MAD, first guess at the structure, which DFT may not use (5 atoms): 14 s on 4 vCPUs (AMD EPYC).", "r²SCAN single point, 5 runs (5 atoms): from 5 s (400 k-points, light settings) to 10 s (972 k-points) on 4 vCPUs (AMD EPYC), summing to 37 s.", "r²SCAN relaxation (5 atoms, 400 k-points, 5 steps): 10 s on 4 vCPUs (AMD EPYC).", "r²SCAN single point with band energies (5 atoms, 512 k-points, bands at 210 k-points): 20 s on 4 vCPUs (AMD EPYC).", "Together these used 5.4 vCPU-minutes."]}}